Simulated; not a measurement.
{"series": "A free film of a compound in the phase monoclinic (P2₁/c) with (010) faces, 6 layers of cations thick, at its crystal's own lattice, with 1 × (3 O replaced by 2 N) on each face of the cell", "what_changes": "the compound", "about": "These values are gathered from the members' own records, and the series may have further members that aren't given here. A pair of members is compared in the methods that have both. The methods disagree on it if two put it in opposite orders, each by more than any stated margin, and it's otherwise too close to tell if one is within that margin. Signs are counted likewise. A percentage is null where the mean size is within the margin. Agreement between methods doesn't show that they're right.", "quantities": [{"quantity": "the mean surface energy of its two faces, against free NH3 and H2O at 0 K, in J/m²", "methods_and_checks": ["Single points, in VASP unless another code is named, on r²SCAN+rVV10 structures that the learned potential PET-MAD searched, at 0 K with static nuclei. One-shot HSE06 is HSE06's energy and levels on r²SCAN+rVV10's orbitals, without self-consistency. It hasn't been checked against measurements. A search with twice the effort, from another seed, found a lower form, by over 0.02 J/m², in 3 of 34 films with an ending or moved ions that keep their phase. The largest gain was 0.09 J/m², or 8% of their mean surface energy. The records give the forms so found, but a film with no such start may have missed as much."], "members": [{"member": "HfO2", "r²SCAN+rVV10": 5.625, "r²SCAN": 5.306, "PBEsol": 4.867, "LDA": 5.405, "one-shot HSE06": 4.842, "HSE06": 4.834}, {"member": "ZrO2", "r²SCAN+rVV10": 5.155, "r²SCAN": 4.912, "PBEsol": 4.433, "LDA": 4.831, "one-shot HSE06": 4.547, "HSE06": 4.549}, {"member": "Hf0.5Zr0.5O2", "r²SCAN+rVV10": 5.355, "r²SCAN": 5.103, "PBEsol": 4.608, "LDA": 5.001, "one-shot HSE06": 4.705, "HSE06": 4.701}], "agreement": {"margin": 0.02, "all methods": {"on_each_member's_sign": {"agree": 3, "disagree": 0}, "on_each_pair's_order": {"agree": 3, "disagree": 0}}, "r²SCAN against r²SCAN+rVV10": {"on_each_member's_sign": {"agree": 3, "disagree": 0}, "on_each_pair's_order": {"agree": 3, "disagree": 0}, "mean_difference": -0.271, "mean_absolute_difference_as_percent_of_the_mean_size": 5.0, "mean_absolute_difference_in_changes_between_members_as_percent_of_their_mean_size": 16.2}, "PBEsol against r²SCAN+rVV10": {"on_each_member's_sign": {"agree": 3, "disagree": 0}, "on_each_pair's_order": {"agree": 3, "disagree": 0}, "mean_difference": -0.742, "mean_absolute_difference_as_percent_of_the_mean_size": 13.8, "mean_absolute_difference_in_changes_between_members_as_percent_of_their_mean_size": 7.7}, "LDA against r²SCAN+rVV10": {"on_each_member's_sign": {"agree": 3, "disagree": 0}, "on_each_pair's_order": {"agree": 3, "disagree": 0}, "mean_difference": -0.299, "mean_absolute_difference_as_percent_of_the_mean_size": 5.6, "mean_absolute_difference_in_changes_between_members_as_percent_of_their_mean_size": 28.5}, "one-shot HSE06 against r²SCAN+rVV10": {"on_each_member's_sign": {"agree": 3, "disagree": 0}, "on_each_pair's_order": {"agree": 3, "disagree": 0}, "mean_difference": -0.68, "mean_absolute_difference_as_percent_of_the_mean_size": 12.6, "mean_absolute_difference_in_changes_between_members_as_percent_of_their_mean_size": 37.2}, "HSE06 against r²SCAN+rVV10": {"on_each_member's_sign": {"agree": 3, "disagree": 0}, "on_each_pair's_order": {"agree": 3, "disagree": 0}, "mean_difference": -0.684, "mean_absolute_difference_as_percent_of_the_mean_size": 12.7, "mean_absolute_difference_in_changes_between_members_as_percent_of_their_mean_size": 39.4}}}, {"quantity": "the film's energy over the compound's usual crystal, against free NH3 and H2O at 0 K, in meV per cation", "methods_and_checks": ["Single points, in VASP unless another code is named, on r²SCAN+rVV10 structures that the learned potential PET-MAD searched, at 0 K with static nuclei. One-shot HSE06 is HSE06's energy and levels on r²SCAN+rVV10's orbitals, without self-consistency. It hasn't been checked against measurements. A search with twice the effort, from another seed, found a lower form, by over 0.02 J/m², in 3 of 34 films with an ending or moved ions that keep their phase. The largest gain was 0.09 J/m², or 8% of their mean surface energy. The records give the forms so found, but a film with no such start may have missed as much."], "members": [{"member": "HfO2", "r²SCAN+rVV10": 1541.9, "r²SCAN": 1454.3, "PBEsol": 1334.2, "LDA": 1481.5, "one-shot HSE06": 1327.1, "HSE06": 1324.9}, {"member": "ZrO2", "r²SCAN+rVV10": 1436.9, "r²SCAN": 1369.4, "PBEsol": 1235.8, "LDA": 1346.7, "one-shot HSE06": 1267.7, "HSE06": 1268.2}, {"member": "Hf0.5Zr0.5O2", "r²SCAN+rVV10": 1479.5, "r²SCAN": 1409.9, "PBEsol": 1273.2, "LDA": 1381.8, "one-shot HSE06": 1300.0, "HSE06": 1299.0}], "agreement": {"margin": 3.0, "all methods": {"on_each_member's_sign": {"agree": 3, "disagree": 0}, "on_each_pair's_order": {"agree": 3, "disagree": 0}}, "r²SCAN against r²SCAN+rVV10": {"on_each_member's_sign": {"agree": 3, "disagree": 0}, "on_each_pair's_order": {"agree": 3, "disagree": 0}, "mean_difference": -74.9, "mean_absolute_difference_as_percent_of_the_mean_size": 5.0, "mean_absolute_difference_in_changes_between_members_as_percent_of_their_mean_size": 19.1}, "PBEsol against r²SCAN+rVV10": {"on_each_member's_sign": {"agree": 3, "disagree": 0}, "on_each_pair's_order": {"agree": 3, "disagree": 0}, "mean_difference": -205.0, "mean_absolute_difference_as_percent_of_the_mean_size": 13.8, "mean_absolute_difference_in_changes_between_members_as_percent_of_their_mean_size": 6.3}, "LDA against r²SCAN+rVV10": {"on_each_member's_sign": {"agree": 3, "disagree": 0}, "on_each_pair's_order": {"agree": 3, "disagree": 0}, "mean_difference": -82.8, "mean_absolute_difference_as_percent_of_the_mean_size": 5.6, "mean_absolute_difference_in_changes_between_members_as_percent_of_their_mean_size": 35.5}, "one-shot HSE06 against r²SCAN+rVV10": {"on_each_member's_sign": {"agree": 3, "disagree": 0}, "on_each_pair's_order": {"agree": 3, "disagree": 0}, "mean_difference": -188.0, "mean_absolute_difference_as_percent_of_the_mean_size": 12.6, "mean_absolute_difference_in_changes_between_members_as_percent_of_their_mean_size": 43.4}, "HSE06 against r²SCAN+rVV10": {"on_each_member's_sign": {"agree": 3, "disagree": 0}, "on_each_pair's_order": {"agree": 3, "disagree": 0}, "mean_difference": -189.0, "mean_absolute_difference_as_percent_of_the_mean_size": 12.7, "mean_absolute_difference_in_changes_between_members_as_percent_of_their_mean_size": 46.0}}}, {"quantity": "the film's gap, in eV", "methods_and_checks": ["Single points, in VASP unless another code is named, on r²SCAN+rVV10 structures that the learned potential PET-MAD searched, at 0 K with static nuclei. One-shot HSE06 is HSE06's energy and levels on r²SCAN+rVV10's orbitals, without self-consistency. The crystals' ionisation energies in HSE06, one-shot or self-consistent, against 9 from photoemission on oxides and GaN: 7% off on average (our mark is 10%), and 3 are too large in size; the changes between them are 71% off (mark 50%), and 24 of 27 go the right way. This missed our marks. A search with twice the effort, from another seed, found a lower form, by over 0.02 J/m², in 3 of 34 films with an ending or moved ions that keep their phase. The largest gain was 0.09 J/m², or 8% of their mean surface energy. The records give the forms so found, but a film with no such start may have missed as much. One-shot gaps are wider than self-consistent ones by 10% in TiO2, 32% in CeO2, and within 5% of them in our other compounds that had both."], "members": [{"member": "HfO2", "r²SCAN+rVV10": 2.84, "one-shot HSE06": 3.7, "HSE06": 3.66}, {"member": "ZrO2", "r²SCAN+rVV10": 2.87, "one-shot HSE06": 3.7, "HSE06": 3.62}, {"member": "Hf0.5Zr0.5O2", "r²SCAN+rVV10": 2.74, "one-shot HSE06": 3.58, "HSE06": 3.49}], "agreement": {"margin": 0.05, "all methods": {"on_each_member's_sign": {"agree": 3, "disagree": 0}, "on_each_pair's_order": {"agree": 2, "disagree": 0, "too_close_to_tell": 1}}, "one-shot HSE06 against r²SCAN+rVV10": {"on_each_member's_sign": {"agree": 3, "disagree": 0}, "on_each_pair's_order": {"agree": 2, "disagree": 0, "too_close_to_tell": 1}, "mean_difference": 0.843, "mean_absolute_difference_as_percent_of_the_mean_size": 29.9, "mean_absolute_difference_in_changes_between_members_as_percent_of_their_mean_size": 23.1}, "HSE06 against r²SCAN+rVV10": {"on_each_member's_sign": {"agree": 3, "disagree": 0}, "on_each_pair's_order": {"agree": 2, "disagree": 0, "too_close_to_tell": 1}, "mean_difference": 0.773, "mean_absolute_difference_as_percent_of_the_mean_size": 27.5, "mean_absolute_difference_in_changes_between_members_as_percent_of_their_mean_size": 53.8}}}, {"quantity": "the crystal's ionisation energy through the film's faces, as their mean, in eV", "methods_and_checks": ["Single points, in VASP unless another code is named, on r²SCAN+rVV10 structures that the learned potential PET-MAD searched, at 0 K with static nuclei. One-shot HSE06 is HSE06's energy and levels on r²SCAN+rVV10's orbitals, without self-consistency. The crystals' ionisation energies in HSE06, one-shot or self-consistent, against 9 from photoemission on oxides and GaN: 7% off on average (our mark is 10%), and 3 are too large in size; the changes between them are 71% off (mark 50%), and 24 of 27 go the right way. This missed our marks. A search with twice the effort, from another seed, found a lower form, by over 0.02 J/m², in 3 of 34 films with an ending or moved ions that keep their phase. The largest gain was 0.09 J/m², or 8% of their mean surface energy. The records give the forms so found, but a film with no such start may have missed as much. One-shot gaps are wider than self-consistent ones by 10% in TiO2, 32% in CeO2, and within 5% of them in our other compounds that had both."], "members": [{"member": "HfO2", "r²SCAN+rVV10": 8.27, "one-shot HSE06": 9.0, "HSE06": 9.02}, {"member": "ZrO2", "r²SCAN+rVV10": 6.13, "one-shot HSE06": 6.86, "HSE06": 6.7}, {"member": "Hf0.5Zr0.5O2", "r²SCAN+rVV10": 6.19, "one-shot HSE06": 6.92, "HSE06": 6.77}], "agreement": {"margin": 0.05, "all methods": {"on_each_member's_sign": {"agree": 3, "disagree": 0}, "on_each_pair's_order": {"agree": 3, "disagree": 0}}, "one-shot HSE06 against r²SCAN+rVV10": {"on_each_member's_sign": {"agree": 3, "disagree": 0}, "on_each_pair's_order": {"agree": 3, "disagree": 0}, "mean_difference": 0.73, "mean_absolute_difference_as_percent_of_the_mean_size": 10.6, "mean_absolute_difference_in_changes_between_members_as_percent_of_their_mean_size": 0.0}, "HSE06 against r²SCAN+rVV10": {"on_each_member's_sign": {"agree": 3, "disagree": 0}, "on_each_pair's_order": {"agree": 3, "disagree": 0}, "mean_difference": 0.633, "mean_absolute_difference_as_percent_of_the_mean_size": 9.2, "mean_absolute_difference_in_changes_between_members_as_percent_of_their_mean_size": 8.4}}}, {"quantity": "the energy of the change from the bare film, against free NH3 and H2O at 0 K, in eV for each (3 O replaced by 2 N)", "methods_and_checks": ["Single points, in VASP unless another code is named, on r²SCAN+rVV10 structures that the learned potential PET-MAD searched, at 0 K with static nuclei. One-shot HSE06 is HSE06's energy and levels on r²SCAN+rVV10's orbitals, without self-consistency. It hasn't been checked against measurements. A search with twice the effort, from another seed, found a lower form, by over 0.02 J/m², in 3 of 34 films with an ending or moved ions that keep their phase. The largest gain was 0.09 J/m², or 8% of their mean surface energy. The records give the forms so found, but a film with no such start may have missed as much."], "members": [{"member": "HfO2", "r²SCAN+rVV10": 6.298, "r²SCAN": 6.155, "PBEsol": 5.574, "LDA": 6.039, "one-shot HSE06": 5.607, "HSE06": 5.596}, {"member": "ZrO2", "r²SCAN+rVV10": 5.942, "r²SCAN": 5.895, "PBEsol": 5.188, "LDA": 5.437, "one-shot HSE06": 5.44, "HSE06": 5.441}, {"member": "Hf0.5Zr0.5O2", "r²SCAN+rVV10": 6.079, "r²SCAN": 6.031, "PBEsol": 5.325, "LDA": 5.56, "one-shot HSE06": 5.553, "HSE06": 5.548}], "agreement": {"margin": 0.03, "all methods": {"on_each_member's_sign": {"agree": 3, "disagree": 0}, "on_each_pair's_order": {"agree": 3, "disagree": 0}}, "r²SCAN against r²SCAN+rVV10": {"on_each_member's_sign": {"agree": 3, "disagree": 0}, "on_each_pair's_order": {"agree": 3, "disagree": 0}, "mean_difference": -0.0793, "mean_absolute_difference_as_percent_of_the_mean_size": 1.3, "mean_absolute_difference_in_changes_between_members_as_percent_of_their_mean_size": 27.0}, "PBEsol against r²SCAN+rVV10": {"on_each_member's_sign": {"agree": 3, "disagree": 0}, "on_each_pair's_order": {"agree": 3, "disagree": 0}, "mean_difference": -0.744, "mean_absolute_difference_as_percent_of_the_mean_size": 12.2, "mean_absolute_difference_in_changes_between_members_as_percent_of_their_mean_size": 8.4}, "LDA against r²SCAN+rVV10": {"on_each_member's_sign": {"agree": 3, "disagree": 0}, "on_each_pair's_order": {"agree": 3, "disagree": 0}, "mean_difference": -0.428, "mean_absolute_difference_as_percent_of_the_mean_size": 7.0, "mean_absolute_difference_in_changes_between_members_as_percent_of_their_mean_size": 73.0}, "one-shot HSE06 against r²SCAN+rVV10": {"on_each_member's_sign": {"agree": 3, "disagree": 0}, "on_each_pair's_order": {"agree": 3, "disagree": 0}, "mean_difference": -0.573, "mean_absolute_difference_as_percent_of_the_mean_size": 9.4, "mean_absolute_difference_in_changes_between_members_as_percent_of_their_mean_size": 53.1}, "HSE06 against r²SCAN+rVV10": {"on_each_member's_sign": {"agree": 3, "disagree": 0}, "on_each_pair's_order": {"agree": 3, "disagree": 0}, "mean_difference": -0.578, "mean_absolute_difference_as_percent_of_the_mean_size": 9.5, "mean_absolute_difference_in_changes_between_members_as_percent_of_their_mean_size": 56.5}}}, {"quantity": "the mean surface stress, in N/m", "methods_and_checks": ["Single points, in VASP unless another code is named, on r²SCAN+rVV10 structures that the learned potential PET-MAD searched, at 0 K with static nuclei. One-shot HSE06 is HSE06's energy and levels on r²SCAN+rVV10's orbitals, without self-consistency. It hasn't been checked against measurements. A search with twice the effort, from another seed, found a lower form, by over 0.02 J/m², in 3 of 34 films with an ending or moved ions that keep their phase. The largest gain was 0.09 J/m², or 8% of their mean surface energy. The records give the forms so found, but a film with no such start may have missed as much."], "members": [{"member": "HfO2", "r²SCAN+rVV10": 0.3}, {"member": "ZrO2", "r²SCAN+rVV10": -4.03}, {"member": "Hf0.5Zr0.5O2", "r²SCAN+rVV10": -4.14}]}]}